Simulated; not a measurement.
{"property": "capture of carriers at a defect's level", "host": "monoclinic HfO₂", "formula": "HfO2", "space_group": "P2_1/c", "defect": "Re on a site of Hf", "symbol": "Re_Hf", "level": "(-2/-3)", "method": "Every value is calculated by DFT, and not measured, in our plane-wave PAW DFT code. Each is under its method's name: the screened hybrid HSE06; DD-r²SCAN, which is r²SCAN with a share of 1/ε∞ = 0.22 of unscreened exact exchange; the middle-range hybrid HISS; or plain r²SCAN, whose gap is too narrow. The cell has 144 sites, on r²SCAN's lattice, with one mean-value k-point and smooth cutoffs centred on 510 eV (HSE06 and HISS) and 540 eV (DD-r²SCAN and r²SCAN). Each charge's start came from a search of many sites, shapes and spins in r²SCAN and HSE06. HSE06 relaxed those starts. To find two states that a downhill path joins, one charge's structure is then given the other charge and relaxed. Each method relaxed both states at those spins, and followed each along the line through the minima, with closed shells kept unpolarised. Lower electronic states were searched for at both minima's structures, and not at the other points. The points take a looser SCF tolerance than the default, which moved a test's energy by under 0.2 meV. Where the carrier leaves its orbital on the defect, the difference of the two curves is extended as a straight line. Levels have Kumagai and Oba's correction (Phys. Rev. B 89, 195205), and count from that method's own band edges. The ions beyond the cell are added, as a second vibration that a point charge displaces, to the relaxation energies, Huang–Rhys factors, light, barriers and cross-sections. Cross-sections follow Alkauskas, Yan and Van de Walle (Phys. Rev. B 90, 075202), on each method's anharmonic curves. All take HSE06's electron–phonon coupling with the bands within 26 meV of the edge, uncorrected for the cell's charge, and a point charge's Sommerfeld factor at HSE06's harmonic mean mass. That analysis is by our own code. There is no spin–orbit coupling, dispersion term, vibrational entropy or narrowing of the gap by vibrations.", "lab_check": {"result": "This kind missed most of the marks that were set before it was compared with measurements. Only its levels passed. The figures are HSE06's, mostly for Si, Ge and GaN, and no gate oxide or silicon nitride was checked.", "levels": "Passed in HSE06 and DD-r²SCAN, and missed in the other two. 55 of 57 were found, and missed by 0.13 eV on average (10% of the gap), and by up to 0.67. DD-r²SCAN's missed by 0.13, HISS's by 0.18 and r²SCAN's by 0.28. Differences within a host missed by 0.14 eV, which is 90% of their mean size, though those over 0.2 eV had the right sign in 93% of pairs. The only three in oxides (Ga₂O₃ and ZnO) were all about 0.4 eV too shallow (34 to 71% of their depth). HSE06's gaps of GaN and AlN are 8% too narrow, and the other hybrids' 5 to 16% too wide. Oxides' gaps may be further off.", "relaxation_energies": "Missed. 20 were too large by 0.17 eV on average (53% of the measured mean), as an offset and not a factor, and the other hybrids' were larger still. In GaN about 0.07 eV of that comes from how the measured ones are defined. Changes within a host were good to 28%, and those over 0.1 eV had the right sign in 96% of pairs. Ten phonon energies were 37% too low, largely as they leave out the ions beyond the cell.", "light": "Missed. All 16 energies were too low, by 0.45 eV on average (17%; DD-r²SCAN's missed by 12% and HISS's by 11%) and by up to 1.3 in ZnO, though changes over 0.2 eV within a host all had the right sign. Ten widths in GaN were within 11% on average, but their order was unreliable.", "cross_sections": "Missed badly. 30 of 44 got a value. The 16 that release under three times their relaxation energy were off by a median factor of 10, and by up to 10⁵. The other 14 were off by a median factor of about 6,000, and by up to 10¹⁰ or more, nearly all too low, as were all 7 at attractive centres.", "barriers": "Missed. The cross-sections' own had a value for only 11, which missed by 0.02 eV on average, or as much as their size. Of the 16 classical barriers on the curves, 8 were under 0.1 eV, and the rest were 0.12 to 2.3 eV. So a high barrier or a small cross-section here doesn't show that the real capture is slow."}, "known_error": "A random sample, of 69 levels of 25 defects, was repeated in HSE06 in a cell about twice as large, at one k-point. In gaps over 2 eV the levels moved by 0.3% of the gap on average, the relaxation energies by 1.5% of their mean and the barriers by 5% of theirs. In narrower gaps those were 1.3%, 7% and 27%, the last mostly in a few cases. Cross-sections typically moved under twofold, but at worst by over 10⁵ (in Ge). By the later, fuller set of those repeats, about one in nine distances between the minima, and one in seven Huang–Rhys factors, moved by 10% or more. Searching 26 crossings in all coordinates changed their barriers by about 20% of their mean, and lowered 5 by over 0.1 eV. In a small cell, VASP's HSE06 repeated 172 sums of the two relaxation energies to 0.3% of their mean in the wider gaps, and to 0.5% in the narrower. In one more it ended in another electronic state, and was 55% higher. A barrier that rests on an extended curve is rough. Searching 47 defects again, with three times the random moves, found a state that was over 0.1 eV lower at 5 of their 154 stable charges (3%), all in oxides.", "definitions": "Q is the mass-weighted distance along the straight line from the higher charge's minimum (x = 0) to the lower's (x = 1). A charge's relaxation energy is its energy at the other's structure above its own minimum. Its phonon energy is from the cell's curvature along Q about that minimum, and its Huang–Rhys factor counts the phonons in its relaxation. A barrier on the curves is the least classical energy at which the two states meet, with the carrier at its band's edge. Tunnelling or a crossing off the line can make a real activation energy far lower, and a repulsive centre's field adds to it. Marcus's is (released − λ)²/4λ, for the mean relaxation energy λ, where the two are within twofold. A capture is inverted if it releases more than the final charge's relaxation energy. Light's energies are vertical ones, between the level and that band's edge. They're given where they lie in the gap and both charges keep the carrier on the defect, and don't show that it glows. A width is at half height, for a Gaussian. It takes one vibration along the line for all those in the cell, and so is narrower than they would give wherever soft and stiff ones both take part. A cross-section is for direct capture by many phonons alone, into one final structure, and is the coefficient over √(3kT/m), with the density-of-states mass. It leaves out capture through excited or hydrogen-like states, other vibrations, Auger capture and light, so a real one can be far larger. The carrier is taken to be in its band, though many oxides trap holes by themselves. A host's atom between the sites, with an empty site beside it, has sometimes just swung aside by about 1 Å, with its bonds whole. A small v is a vacancy.", "notes_with_values_in_HSE06_unless_they_name_another_method": ["In this host HSE06 traps a hole with no defect, about 0.11 eV from its band's edge. So a defect binds one only by as much as its level is deeper than that.", "Some of these results are doubtful; see the notes after them."], "band_gap_eV": {"HSE06": 5.72, "DD-r²SCAN": 6.58, "HISS": 6.58, "r²SCAN": 4.59}, "level_above_valence_band_eV": {"HSE06": 4.86, "DD-r²SCAN": 5.4, "HISS": 5.67, "r²SCAN": 4.01}, "distance_between_the_minima_u½Å": {"HSE06": 2.3, "DD-r²SCAN": 2.4, "HISS": 2.69, "r²SCAN": 2.14}, "longest_move_of_an_atom_Å": {"HSE06": 0.12, "DD-r²SCAN": 0.13, "HISS": 0.17, "r²SCAN": 0.11}, "part_of_each_relaxation_energy_from_ions_beyond_the_cell_eV": 0.28, "states": [{"charge": -2, "net_spin_μB": 1, "structure_in_HSE06": "One Re lies 0.60 Å from a 7-fold site of Hf, with 5 O at 2.02 to 2.19 Å and 1 Hf at 2.69 Å. Of the host's other atoms, these have drawn together: Hf–O from 3.74 to 2.88 Å.", "relaxation_energy_eV": {"HSE06": 0.88, "DD-r²SCAN": 0.92, "HISS": 0.98, "r²SCAN": 0.8}, "phonon_energy_meV": {"HSE06": 30, "DD-r²SCAN": 29, "HISS": 27, "r²SCAN": 30}, "Huang_Rhys_factor": {"HSE06": 23.0, "DD-r²SCAN": 25.0, "HISS": 29.0, "r²SCAN": 20.0}}, {"charge": -3, "net_spin_μB": 0, "structure_in_HSE06": "One Re lies 0.68 Å from a 7-fold site of Hf, with 5 O at 2.06 to 2.25 Å and 2 Hf at 2.57 to 2.85 Å. Of the host's other atoms, these have drawn together: Hf–O from 3.74 to 2.75 Å.", "relaxation_energy_eV": {"HSE06": 0.84, "DD-r²SCAN": 0.89, "HISS": 0.98, "r²SCAN": 0.74}, "phonon_energy_meV": {"HSE06": 31, "DD-r²SCAN": 31, "HISS": 30, "r²SCAN": 30}, "Huang_Rhys_factor": {"HSE06": 22.0, "DD-r²SCAN": 23.0, "HISS": 27.0, "r²SCAN": 19.0}}], "electron_capture": {"reaction": "Re_Hf(-2) + e⁻ → Re_Hf(-3)", "centre": "repulsive", "energy_released_eV": {"HSE06": 0.86, "DD-r²SCAN": 1.18, "HISS": 0.91, "r²SCAN": 0.57}, "barrier_on_the_curves_eV": {"HSE06": 0.0, "DD-r²SCAN": 0.03, "HISS": 0.0, "r²SCAN": 0.01}, "Marcus's_barrier_eV": {"HSE06": 0.0, "DD-r²SCAN": 0.02, "HISS": 0.0, "r²SCAN": 0.01}, "emitted_light_eV": {"DD-r²SCAN": 0.29}, "absorbed_light_that_frees_the_carrier_eV": {"HSE06": 1.74, "DD-r²SCAN": 2.11, "HISS": 1.89, "r²SCAN": 1.37}, "direct_multiphonon_cross_section_at_300_K_cm²": {"HSE06": 1.9e-18, "DD-r²SCAN": 1.2e-18, "HISS": 2.2e-18, "r²SCAN": 1.2e-18}, "its_range_among_the_hybrids_in_decades": 0.3, "in_HSE06": {"coupling_eV_per_u½Å": 0.027, "coupling_taken_at": "Re_Hf(-3)", "Sommerfeld_factor_at_300_K": 0.00016, "coefficient_at_300_K_cm³_per_s": 1.8e-11, "cross_section_cm²": {"150 K": 1.5e-19, "450 K": 5.7e-18}, "its_activation_energy_near_300_K_eV": 0.08}}, "hole_capture": {"reaction": "Re_Hf(-3) + h⁺ → Re_Hf(-2)", "centre": "attractive", "energy_released_eV": {"HSE06": 4.86, "DD-r²SCAN": 5.4, "HISS": 5.67, "r²SCAN": 4.01}, "barrier_rests_on_an_extended_curve_in": "r²SCAN", "barrier_on_the_curves_eV": {"HSE06": "over 2.5", "DD-r²SCAN": "over 2.5", "HISS": "over 2.5", "r²SCAN": "over 2.5"}, "Marcus's_barrier_eV": {"HSE06": "over 2.5", "DD-r²SCAN": "over 2.5", "HISS": "over 2.5", "r²SCAN": "over 2.5"}, "emitted_light_eV": {"HSE06": 3.98, "DD-r²SCAN": 4.47, "HISS": 4.69, "r²SCAN": 3.22}, "its_width_at_0_K_eV": {"HSE06": 0.49, "DD-r²SCAN": 0.49, "HISS": 0.5, "r²SCAN": 0.47}, "absorbed_light_that_frees_the_carrier_eV": {"HSE06": 5.7, "DD-r²SCAN": 6.29}, "doubts_on_the_cross_section": "In HSE06 the capture releases over three times its relaxation energy, where one vibration gives far too little, and other routes usually take over. The coupling along the line is very weak, as it is where symmetry forbids it, so other vibrations, or a band just past the edge, may carry the capture. An attractive centre often captures much faster through its hydrogen-like states.", "direct_multiphonon_cross_section_at_300_K_cm²": {"HSE06": "under 1e-24", "DD-r²SCAN": "under 1e-24", "HISS": "under 1e-24", "r²SCAN": "under 1e-24"}, "in_HSE06": {"coupling_eV_per_u½Å": 0.0008, "coupling_taken_at": "Re_Hf(-2)", "Sommerfeld_factor_at_300_K": 45.0}}, "agreement_between_methods": {"the_level_lies": {"in the gap's upper half": "HSE06, DD-r²SCAN, HISS and r²SCAN"}, "the_lower_barrier_on_the_curves_is": {"the electron's": "HSE06, DD-r²SCAN, HISS and r²SCAN"}, "the_electron's_capture_is": {"inverted": "HSE06 and DD-r²SCAN", "not inverted": "HISS and r²SCAN"}, "the_hole's_capture_is": {"inverted": "HSE06, DD-r²SCAN, HISS and r²SCAN"}, "range_of_λ_among_the_hybrids_as_percent_of_its_mean": 13}, "atoms_in_HSE06": {"orbital_that_takes_the_carrier": "By Löwdin's projections at x = 0.5 and one k-point, which can make like atoms differ, it has 71% on Re1 (mostly d), and 1% on the half of the atoms that is furthest from the defect.", "bonds_and_near_distances_that_change_most_Å_from_-2_to_-3": ["Hf1–O6 2.449 → 2.595", "Hf4–O3 2.880 → 2.746", "Hf1–Re1 2.687 → 2.566", "Hf2–Re1 2.936 → 2.847", "Hf3–O4 2.181 → 2.115", "O4–Re1 2.114 → 2.176"], "columns": "atom | place at x = 0, in Å from the defect's middle | move to x = 1, in Å | moments at x = 0 and 1, in μB | Bader charges likewise", "nearest_atoms": ["Re1 | 0.00 0.00 0.00 | 0.00 0.05 0.07 | 0.80 0.00 | 1.42 1.04", "O1 | 1.58 -1.21 -0.32 | 0.04 0.07 -0.07 | 0.05 0.00 | -1.29 -1.29", "O2 | 0.93 1.31 -1.23 | 0.01 -0.01 -0.04 | 0.05 0.00 | -1.31 -1.31", "O3 | 0.19 0.11 2.07 | -0.08 -0.03 0.08 | 0.00 0.00 | -1.28 -1.29", "O4 | -1.82 0.95 0.50 | -0.09 0.03 0.05 | 0.03 0.00 | -1.37 -1.37", "O5 | -1.22 -1.70 0.68 | -0.02 -0.03 -0.01 | 0.02 0.00 | -1.36 -1.36", "Hf1 | 2.10 -0.56 1.57 | -0.08 0.03 -0.04 | -0.01 0.00 | 2.62 2.50", "Hf2 | -0.63 1.96 2.10 | 0.01 0.00 -0.01 | 0.00 0.00 | 2.65 2.60", "Hf3 | -2.82 -0.61 1.65 | 0.03 0.00 -0.01 | 0.01 0.00 | 2.77 2.76", "Hf4 | -1.04 -0.17 4.66 | 0.01 0.01 -0.02 | 0.00 0.00 | 2.77 2.76", "O6 | 3.42 -1.68 3.31 | 0.03 -0.03 0.04 | 0.00 0.00 | -1.41 -1.40"]}, "curves_in_HSE06": {"columns": "x | Q in u½Å | the cell's energy in eV above its own minimum, of Re_Hf(-2) | of Re_Hf(-3). Brackets mark a point that the curve leaves out, as one charge's electrons are changing their state there or before it, and a dash one that wasn't obtained.", "points": ["-2.31 | -5.32 | 2.355 | –", "-1.65 | -3.79 | 1.378 | (3.083)", "-1.05 | -2.42 | 0.585 | 2.080", "-0.49 | -1.13 | 0.133 | 1.182", "0.00 | 0.00 | 0.000 | 0.556", "0.25 | 0.58 | 0.036 | 0.319", "0.50 | 1.15 | 0.145 | 0.145", "0.75 | 1.73 | 0.330 | 0.037", "1.00 | 2.30 | 0.594 | 0.000", "1.49 | 3.43 | 1.345 | 0.148", "1.98 | 4.56 | 2.423 | 0.609", "2.48 | 5.70 | 3.835 | 1.408", "2.99 | 6.87 | 5.645 | 2.607"]}, "host_crystal": {"primitive_cell_Å": ["5.1136 0.0000 -0.0068", "0.0000 5.1816 0.0000", "-0.8647 0.0000 5.2237"], "supercell_matrix": [[-1, 2, -1], [1, 2, 1], [2, -1, -1]], "nearest_image_Å": 12.4, "means_over_directions_in_r²SCAN": {"optical_permittivity": 4.55, "static_permittivity": 17.6, "mean_longitudinal_optical_phonon_meV": 83}, "masses_of_one_band_and_valley_in_HSE06": {"electron": {"density_of_states": 1.6, "harmonic_mean": 1.3}, "hole": {"density_of_states": 3.1, "harmonic_mean": 2.7}}}, "notes_on_the_results": {"notes_with_values_in_HSE06_unless_they_name_another_method": ["This Re_Hf(-2) lies 0.12 eV above the lowest that was found at that charge, which has a net spin of 3 μB against this one's 1. The level between the two charges' lowest states is at 4.98 eV from the valence band's edge.", "Re_Hf(-2) is never the lowest charge (a negative U), by at least 0.20 eV: -1 and -4 are equal at 5.01 eV from the valence band's edge.", "Re_Hf(-3) is never the lowest charge (a negative U), by at least 0.16 eV: -1 and -4 are equal at 5.01 eV from the valence band's edge.", "One carrier changes the net spin by only 1 μB, so no single capture joins the two charges' lowest states."]}, "run_times": ["HSE06 relaxation and search for lower electronic states in our DFT code, 4 runs (144 atoms): 42 to 70 s each on one H100.", "HSE06 in our DFT code: both charges' relaxations, the points of both curves, and the searches for lower electronic states (144 atoms): 327 s on one H100.", "HSE06 relaxation of the perfect supercell, and band edges in the primitive cell, in our DFT code (144 atoms): 19 s on one H200.", "HSE06 electron–phonon couplings with the band edges in our DFT code (144 atoms): 171 s on one H100.", "DD-r²SCAN in our DFT code: both charges' relaxations, the points of both curves, and the searches for lower electronic states (144 atoms): 461 s on one H100.", "DD-r²SCAN relaxation of the perfect supercell, and band edges in the primitive cell, in our DFT code (144 atoms): 17 s on one H200.", "HISS in our DFT code: both charges' relaxations, the points of both curves, and the searches for lower electronic states (144 atoms): 409 s on one H100.", "HISS relaxation of the perfect supercell, and band edges in the primitive cell, in our DFT code (144 atoms): 49 s on one H200.", "r²SCAN in our DFT code: both charges' relaxations, the points of both curves, and the searches for lower electronic states (144 atoms): 1,210 s on 32 vCPUs (Intel Xeon).", "r²SCAN relaxation of the perfect supercell, and band edges in the primitive cell, in our DFT code (144 atoms): 20 s on 32 vCPUs (AMD EPYC)."]}